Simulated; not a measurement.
{"formula": "HoRh2", "space_group": "Fd-3m", "property": "relaxed structure and ground state", "method": {"name": "vdW-DF2", "program": "VASP 6.6.1", "in_general": "The crystal is relaxed with density functional theory in VASP, a plane-wave PAW code, using vdW-DF2, a nonlocal van der Waals functional, with spin. DFT starts from a learned potential's guess (PET-MAD or PET-OMat) where that lies near the starting structure, and from the starting structure too where the guess goes far. A few collinear magnetic orders are tried wherever a moment survives, and the relaxation keeps the starting symmetry unless such an order lowers it. All this is at 0 K, for perfectly ordered crystals, without zero-point energy, spin–orbit coupling or a Hubbard U. VASP gives the energies, forces and stresses, and our own optimiser moves the atoms and the cell, with the stress corrected for the finite cutoff.", "caveats": ["Holding 4f in the core can leave false steps in formation energy against La and Lu, which keep it in the valence. We haven't measured them in vdW-DF2. A frozen 4f shell overstates the lanthanides' contraction. In our r²SCAN tests against measured cells, insulators' volumes were typically 2% too large with Pr or Nd and 1 to 2% too small with Dy to Tm, against 0.5% too large with Y, La or Lu.", "Our PAW files hold the 4f electrons of Ho in the core, as those of a trivalent ion, so its 4f moments and levels are left out unless a method treats that shell by name."]}, "notes": ["Ho is calculated as trivalent, with its 4f electrons held in the core, so their moment and levels are left out.", "Holding 4f in the core can leave false steps in formation energy against La and Lu, which keep it in the valence. We haven't measured them in vdW-DF2. A frozen 4f shell overstates the lanthanides' contraction. In our r²SCAN tests against measured cells, insulators' volumes were typically 2% too large with Pr or Nd and 1 to 2% too small with Dy to Tm, against 0.5% too large with Y, La or Lu."], "structure": {"origin_choice": 2, "cell": {"a": 7.712}, "sites": [["Ho", "8a", 0.125, 0.125, 0.125], ["Rh", "16d", 0.5, 0.5, 0.5]], "relaxed_in": "vdW-DF2", "starting_structure": "a measured one from the Crystallography Open Database", "before_relaxation": {"space_group": "Fd-3m", "origin_choice": 2, "cell": {"a": 7.425}, "sites": [["Ho", "8a", 0.125, 0.125, 0.125], ["Rh", "16d", 0.5, 0.5, 0.5]]}}, "values": {"volume_Å3_per_atom": 19.11, "density_g_per_cm3": 10.74, "formation_energy_eV_per_atom": -0.792, "band_gap_eV": 0.0, "magnetic_order_without_4f_moments": "none"}, "measured": ["Measured at an unlisted temperature: a = 7.425 Å (Loebich and Raub, Journal of the Less-Common Metals 46, 1, 1976; COD 1522391). The relaxed volume is 12.1% larger."], "notes_on_the_results": {"notes": ["Relaxed HoRh₂: space group Fd-3m, 6 atoms in the primitive cell, 19.11 Å³ per atom, 10.74 g/cm³", "Neighbours: Ho has 12 Rh at 3.20 Å and 4 Ho at 3.34 Å. Rh has 6 Rh at 2.73 Å and 6 Ho at 3.20 Å [icosahedron].", "Formation energy: −0.792 eV per atom, from hcp Ho (space group P6_3/mmc) and fcc Rh (space group Fm-3m).", "Magnetism: no moments. No lower state came from starting with parallel spins. Ho's 4f moment is left out, since its 4f electrons are held in the core.", "Band gap (vdW-DF2): none, so it is a metal. The density of states at the Fermi level, averaged over about 0.1 eV, is 0.60 per eV per atom."]}, "run_times": {"this_calculation": ["VASP, vdW-DF2 single point, 4 runs (6 atoms): from 37 s (4×4×4 k-mesh, spin-polarised, light settings) to 95 s (6×6×6 k-mesh, spin-polarised, light settings) on 16 vCPUs (AMD EPYC), summing to 4.1 min.", "The learned potential PET-OMat, finite-difference Hessian to precondition DFT's relaxation (6 atoms): 6 s on 4 vCPUs (Intel Xeon).", "VASP, vdW-DF2 relaxation (6 atoms, 6×6×6 k-mesh, 3 steps): 1.9 min on 16 vCPUs (AMD EPYC).", "VASP, vdW-DF2 single point with band energies (6 atoms, 7×7×7 k-mesh, bands at 45 k-points): 50 s on 16 vCPUs (AMD EPYC).", "Together these used 1.8 vCPU-hours."]}}